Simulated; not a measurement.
{"formula": "Y3AlO6", "space_group": "Cmc2_1", "property": "point defect", "of": {"defect": "Mg on Y's site", "site": ["Y", "8b", 0.1927, 0.3941, 0.0447]}, "method": {"name": "r²SCAN supercell at one k-point, searched from several starting structures in PBEsol, corrected for its size, and set against HSE06's band edges", "program": "VASP 6.6.1, with our DFT code for the band edges and the permittivity, and pydefect 0.10.1 for the correction", "known_error": "Twenty-four acceptors' levels were 0.26 eV from measured ones on average, and mostly too deep, and localised holes were up to 0.8 eV too deep; formation energies were 0.5 eV off for Schottky and Frenkel pairs, nearly all in halides, and a like calculation of neutral oxygen vacancies was 0.8 eV off."}, "notes": ["The remaining notes are on the crystal's structure and ground state.", "The gap in r²SCAN is typically 20 to 30% too narrow, by our tests."], "caution": "Some of these results are doubtful; see the notes after them.", "values": {"host_band_gap_eV": 6.08, "stable_charges": [1, 0, -1], "transition_levels": [{"charges": "+1/0", "above_valence_band_eV": null, "below_conduction_band_eV": null}, {"charges": "0/-1", "above_valence_band_eV": 1.44, "below_conduction_band_eV": 4.63, "kind": "hole localised at the defect"}], "formation_energy_with_fermi_level_at_valence_band_top_eV": {"+1": 0.82, "0": 1.67, "-1": 3.11}, "formation_energy_with_fermi_level_in_mid_gap_eV": 0.08, "growth_for_these_energies": {"favours_the_defect": "most", "chemical_potentials_from_elements_at_0_K_eV": {"Mg": -4.85, "Y": -8.03}, "in_equilibrium_with": ["the phases into which the crystal would decompose, in its place", "O₂ gas at 1000 K and 1 bar", "solid Y₂O₃ from the Materials Project", "solid MgO from the Materials Project"]}, "unpaired_electrons": {"+1": 0, "0": 1, "-1": 0}, "capture_of_a_carrier": {"charge_before": 0, "captures": "electron", "zero_phonon_line_eV": 4.63, "relaxation_energy_eV": 1.45, "mean_phonon_energy_meV": 59, "huang_rhys_factor": 24.8, "classical_barrier_to_nonradiative_capture_eV": 1.74, "emission_peak_if_radiative_eV": 3.18, "emission_width_at_300_K_eV": 0.76}}, "structure": {"cell": {"a": 8.818, "b": 11.051, "c": 5.355}, "sites": [["Y", "4a", 0, 0.1032, 0], ["Y", "8b", 0.1927, 0.3941, 0.0447], ["Al", "4a", 0, 0.3056, 0.5813], ["O", "4a", 0, 0.2864, 0.2539], ["O", "4a", 0, 0.4548, 0.7065], ["O", "8b", 0.153, 0.238, 0.7453], ["O", "8b", 0.1605, 0.0157, 0.2738]], "relaxed_in": "r²SCAN", "starting_structure": "a calculated one from the Materials Project"}, "ground_state": {"method": "r²SCAN", "program": "our DFT code", "energy_above_hull_meV_per_atom": 15, "magnetic_order": "none"}, "notes_on_the_results": {"notes": ["Charges from +3 to −1 were calculated, in a supercell of 80 atoms whose images lie 10.3 Å apart. There, at one mean-value k-point, away from Γ, VASP relaxed 16 defect structures with PBEsol, and then, with r²SCAN, the best at each charge that the defect held. A relaxation stops, often at its first step in the second functional, once it is predicted to gain under 4 meV more in the first or 8 meV in the second, and that gain is counted. One that runs out of steps may have up to 50 meV left. The size correction (after Kumagai and Oba) uses a static permittivity of 12.8 to 13.7 by axis. Of two sites it is on the one that is lowest at a charge of −1, by 0.67 eV in PBEsol. Its other charges were started only there, and on another site its levels may differ.", "Aligned by the mean electrostatic potential, HSE06's valence-band top lies 0.76 eV below r²SCAN's, and its conduction-band bottom 0.21 eV above r²SCAN's, whose gap is 5.10 eV with the supercell's settings. Unless it is said below, a deep level stays put while those edges move, so its depth changes by that edge's shift.", "The level (+1/0) isn't settled, since if the localised hole comes out too deep, it comes out too near the valence band. The crossing (+1/−1) doesn't depend on that, and lies 1.14 eV above the valence-band top. At the level (0/−1) the hole is localised on a pair of O that were 2.64 Å apart. Its energy is taken from the orbital that it empties, in the distorted cell with that orbital filled, since r²SCAN would spread it out, and moves with the valence-band top from r²SCAN to HSE06.", "At a charge of −1, it has 5 O at 2.01 to 2.28 Å, where Y had 7 O at 2.18 to 2.57 Å (of which 2 O are now 3.02 to 3.15 Å away), and lies 0.4 Å off the site. At a charge of +1, it has 5 O at 1.94 to 2.31 Å, where Y had 7 O at 2.18 to 2.57 Å (of which 2 O are now 3.03 to 3.19 Å away), and lies 0.6 Å off the site, and one O atom has moved 0.9 Å towards the defect's site, and two O have formed a bond of 1.52 Å. At a charge of 0 the defect has the localised hole. It is shared by two O, which close from 2.64 to 2.31 Å and hold 39% of its orbital each.", "These energies put the crystal 15 meV per atom above its competing phases of other formulas, which is within the functional's error, so it is taken as level with them, which narrows the chemical potentials' range or fixes them.", "At a charge of 0 the defect can capture an electron from the conduction-band bottom, which frees 4.63 eV. The atoms then move, by 2.3 amu^½ Å in mass-weighted distance, and give 1.45 eV to phonons, so the emission peaks at 3.18 eV. Of that relaxation, 0.38 eV is the correction for the cell's size, mostly for the ions' polarisation beyond it. The motion and its forces are only those within the cell. By the forces that set off that motion, the phonons' mean energy is 59 meV, and so the Huang–Rhys factor is 25. That makes the band 0.69 eV wide at half its height in the cold, and 0.76 eV at 300 K. The two states' parabolas cross 1.7 eV up, which is the classical barrier to capture without light. Any error in HSE06's gap passes into these energies. Stiff modes rule the phonons' mean energy, so the Huang–Rhys factor is a lower bound. The electron is taken from its band's edge, though by this method it first traps itself in this crystal, by 0.61 eV, which would lower the zero-phonon line by as much. In our tests in GaN, this method's emission peaks were 0.15 to 0.9 eV too low.", "By this method a hole also traps itself in the perfect crystal, by 0.62 eV, so no more than the rest of its depth binds it to the defect.", "These numbers aren't settled, and are only for information. Counted from the valence-band top, the runs put the level (+1/0) at 0.85 eV.", "O₂ is taken as no richer than at 1000 K and 1 bar, and all else is at 0 K. With the Fermi level less than 2.96 eV below the conduction-band bottom its energy is below zero, so it would form until it had pushed the Fermi level back.", "The charge 0 is stable by only 0.30 eV, which is within this method's error, so it may not be stable at all. This Mg has no valence electron left to give once the defect's charge is −1, so at +1 the further holes are on the host's atoms. Only the nearest neighbours are listed, so longer bonds may be left out. HSE06 often makes so wide a gap too narrow, by a few tenths of an eV or, in the widest, by over 2 eV, so levels may lie further from one edge or both than is given, and one just inside the true gap may be missed. The edges' error also passes into the formation energies of charged states, and of those with a shallow or localised carrier.", "The remaining notes are on the crystal's structure and ground state.", "Learned potentials relaxed some other structures of this formula and put them higher, and DFT didn't calculate them, so one may still be lower."]}, "run_times": {"this_property": ["Our DFT code, r²SCAN single point (20 atoms, 48 k-points): 19 s on 4 vCPUs (Intel Xeon Platinum 8488C).", "Our DFT code, HSE06 single point with band energies (20 atoms, 36 k-points, bands at 5 k-points): 1.9 min on 16 vCPUs (AMD EPYC).", "Our DFT code, r²SCAN single point with band energies (20 atoms, 90 k-points, bands at 4 k-points): 14 s on 4 vCPUs (AMD EPYC 9R45).", "Our DFT code, r²SCAN DFPT Γ-point phonons, permittivity and Born charges with their ground state (20 atoms, 48 k-points, further k-points of its own for the field's response): 39 s on 16 vCPUs (AMD EPYC).", "pydefect, finite-size charge corrections, 24 runs: 2 to 4 s each on 4 vCPUs (Intel Xeon), summing to 52 s.", "Its runs, timed or not, include those on the perfect crystal, and any on an element, but not those behind its hull of competing phases."]}}